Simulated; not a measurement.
{"formula": "VCo2Ni8", "space_group": "C2/m", "property": "magnetocrystalline anisotropy and orbital moments", "method": {"name": "r²SCAN with spin–orbit coupling, in the projected form, by second variation, summed by tetrahedra, without the spins' canting", "program": "dft", "known_error": "On 20 ferromagnetic metals in our tests, given their measured structures and orders, it had the measured easy direction for 16 and the anisotropy constant within a factor of two for 10, but another order can reverse its sign. r²SCAN has no unique form for spins that can tilt. On 60 random magnets with small cells, in the DFT code but with smearing, older PAW data and coarser k-meshes, the spin–orbit part in its multicollinear form, which we trust less, differed from the projected form's by a median of 21%, and had the other sign for 6."}, "notes": ["The anisotropy field is 2K/M, the magnetic hardness is √(K/μ₀M²), and the bound on the energy product is for a coercivity as large as that field.", "The anisotropy is for 0 K, and includes the dipolar energy. We haven't tested the orbital moments against measurements.", "The remaining notes are on the crystal's structure and ground state.", "r²SCAN puts the magnetic metals Cr, Fe and Co too low in energy beside many of their compounds, so one that has been made can seem unstable, most of all where that element is among its competing phases.", "r²SCAN can give a metal moments that are too large, or that the real one lacks, and can choose the wrong order."], "values": {"anisotropy_constant_MJ_per_m3": 0.28, "anisotropy_energy_meV_per_magnetic_atom": 0.023, "easy_axis": "[0.38 0 1]", "hard_axis": "b", "direction_is_clear_of_the_k_point_error": true, "anisotropy_field_T": 1.0, "magnetic_hardness_parameter": 0.84, "bound_on_the_energy_product_kJ_per_m3": 99, "spin_magnetisation_T": 0.71, "orbital_moments_μB": {"spins along [0.38 0 1]": {"V": -0.005, "Co": 0.086, "Ni1": 0.05, "Ni2": 0.04, "Ni3": 0.036, "Ni4": 0.015}, "spins along [−0.55 0 1]": {"V": -0.011, "Co": 0.083, "Ni1": 0.035, "Ni2": 0.044, "Ni3": 0.025, "Ni4": 0.022}}}, "structure": {"cell": {"a": 12.743, "b": 3.455, "c": 5.522, "beta": 104.47}, "sites": [["V", "2a", 0, 0, 0], ["Co", "4i", 0.2744, 0, 0.371], ["Ni", "4i", 0.0914, 0, 0.4502], ["Ni", "4i", 0.1836, 0, 0.9131], ["Ni", "4i", 0.3645, 0, 0.8191], ["Ni", "4i", 0.4532, 0, 0.2729]], "relaxed_in": "r²SCAN", "starting_structure": "a calculated one from the Alexandria database"}, "ground_state": {"method": "r²SCAN", "program": "dft", "energy_above_hull_meV_per_atom": 38, "magnetic_order": "ferrimagnetic"}, "notes_on_the_results": {"notes": ["In the calculated order, spins are parallel out to 2.45 Å, and opposed in all of the Ni1–V pairs at 2.47 Å and in all of the Ni3–V pairs at 2.47 Å. That leaves out the Ni atoms with smaller moments. An element's sites are numbered as they come in the structure. The real crystal's pattern can be another.", "Spin–orbit coupling is added to the collinear state by second variation. In r²SCAN the spin moments within atomic spheres are V −0.51, Co 2.01, Ni1 0.64, Ni2 0.64, Ni3 0.55, Ni4 0.35 μB. The magnetic atoms are taken to be those of V, Co, Ni1, Ni2 and Ni3.", "The easiest direction is [0.38 0 1]. Spins along [−0.55 0 1] cost 0.0231 meV per magnetic atom more, and along b, the hardest, 0.0338. The barrier between the first two is K = 0.283 MJ/m³, to within about 0.024 from the k-points and how they are summed.", "In meV per magnetic atom, the energy along [−0.55 0 1] less that along [0.38 0 1] is made of +0.0263 from spin–orbit coupling in second variation with smearing, −0.0008 from removing the smearing and −0.0024 from the dipolar fields between the atoms (without a sample's shape). Half the change in each element's spin–orbit energy is V −0.0007, Co +0.0077, Ni +0.0183. That splits what two elements cause together equally between them, and would add up to the first part if second order were exact.", "Orbital moments are means over a site's atoms, projected on orthogonalised (Löwdin) atomic orbitals, in second variation, and positive where parallel to the atom's spin.", "The dipolar part is summed over the spin density of the run without spin–orbit coupling. It leaves out each atom's field on itself, taking an atom to be all the points that lie nearest to it.", "In its projected form, r²SCAN sees the spin density only along the direction that is being tested, so a tilt of the spins away from that direction has no exchange field. Symmetry lets the spins cant when they lie along some of these directions. The projected form leaves out the energy of that canting, which can exceed the whole anisotropy, and reverse its sign.", "The finest k-mesh has 3,240 points. The directions' energies are summed on it by tetrahedra, which have no smearing but converge more slowly with the k-mesh. The density, the spin and orbital moments and the elements' shares have a Gaussian smearing of 0.1 eV. The PAW data and the cutoff, of 561 eV, are the defaults of the DFT code."]}, "run_times": {"this_property": ["r²SCAN single point (11 atoms, 405 k-points, spin-polarised): 60 s on 8 vCPUs (Intel Xeon).", "NumPy and SciPy, dipolar sum over the spin density: 7 s on 8 vCPUs (Intel Xeon).", "r²SCAN single point with force-theorem magnetic anisotropy, continued from the converged state (11 atoms, 405 k-points, 3,240-point k-mesh for the non-self-consistent bands, spin-polarised): 18 min on 8 vCPUs (Intel Xeon).", "Together these used 2.6 vCPU-hours."]}}